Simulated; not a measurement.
{"formula": "Sc4GeS2", "space_group": "Cmcm", "property": "phonon-limited electrical resistivity", "method": {"name": "An attempt at harmonic phonons and their coupling to the electrons by linear response in r²SCAN, without spin–orbit coupling", "program": "dft", "known_error": "In our tests, several metals that have been made had an imaginary phonon in PBEsol, and of the 48 that didn't, three had one in r²SCAN."}, "structure": {"cell": {"a": 3.733, "b": 11.962, "c": 12.177}, "sites": [["Sc", "4a", 0, 0, 0], ["Sc", "4c", 0, 0.4458, 0.25], ["Sc", "8f", 0, 0.2715, 0.6231], ["Ge", "4c", 0, 0.1085, 0.25], ["S", "8f", 0, 0.3647, 0.0605]], "relaxed_in": "r²SCAN", "starting_structure": "a calculated one from the Alexandria database"}, "values": {"resistivity_300K_microohm_cm": null}, "ground_state": {"method": "r²SCAN", "program": "dft", "energy_above_hull_meV_per_atom": 27, "magnetic_order": "none"}, "notes_on_the_results": {"notes": ["No value is given. In r²SCAN it has an imaginary harmonic phonon, of 4.4i meV at Γ. The crystal may distort, or be held by its atoms' own motion, or the functional may be wrong. A mode this small can also come from too few k-points. In that phonon, Sc has 82% of the atoms' mean square displacement and Ge 13%. That displacement is 71% along c and 29% along b. Of the mean square motion between Sc and its nearest neighbours (S and Ge), nearly all is across the bonds. The run stops at the first phonon past about 2.5i meV, so any that it hadn't reached may be more strongly imaginary."]}, "run_times": {"this_property": ["r²SCAN single point, 2 runs (14 atoms): 6 s (40 k-points) and 23 s (324 k-points) on 4 vCPUs (AMD EPYC).", "r²SCAN relaxation (14 atoms, 180 k-points, 2 steps): 16 s on 4 vCPUs (Intel Xeon 6975P-C).", "r²SCAN DFPT electron–phonon coupling with its ground state, Boltzmann resistivity and Eliashberg equations, stopped early after an imaginary phonon (14 atoms, 135 k-points, 5-point q-mesh): 19 min on 60 vCPUs (Intel Xeon).", "Together these used 19 vCPU-hours."]}}